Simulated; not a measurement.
{"formula": "MgAu4Zn2In", "space_group": "R-3m", "property": "orbital make-up of the electronic states", "method": {"name": "r²SCAN, with Löwdin's projections of the states", "program": "our DFT code", "known_error": "In our tests on 61 crystals, our DFT code and VASP agreed within 0.05 eV on a centre and 1 point on a share nine times in ten, but another choice of orbitals often changes a share by 10 to 60% of itself, and typically moves a centre by 0.1 eV, or by 0.3 for an early metal's d and 0.7 for a metal's p."}, "notes": ["Our DFT code projects the states on free atoms' orbitals, made orthogonal by Löwdin's method, and our own script averages over energy, so counts and shares are approximate.", "A shell's centre is the mean energy of the middle 80% of its filled states, over all its element's atoms, and its marks are the means around their 10% and 90% points. Its count includes its share of the bonds, so a formally empty shell has one too.", "In our tests against measurement (in arXiv:1505.05245 and arXiv:2007.11150), r²SCAN put the d states of Zn and Cd 1.6 to 3.2 eV too high.", "Energies are from the Fermi level, and states are counted down to −12 eV, or −17 for Zn 3d, In 5s and In 5p. A shell may have gaps between its marks, so its centre is a mean and needn't be a level. Weight in a distant band can pull a mark far out, and the centre too.", "Densities of states are of both spins, and are converged to about 5%, except beside narrow peaks and in dips. Those at the Fermi level are averaged over about 0.1 eV, so beside a steep edge they take in its tail.", "These states are calculated without spin–orbit coupling, which would split Au 5d and In 5p."], "caution": "Some of these results are doubtful; see the notes after them.", "structure": {"cell": {"a": 4.546, "c": 23.061}, "sites": [["Mg", "3a", 0, 0, 0], ["Au", "6c", 0, 0, 0.1191], ["Au", "6c", 0, 0, 0.3737], ["Zn", "6c", 0, 0, 0.2551], ["In", "3b", 0, 0, 0.5]], "relaxed_in": "r²SCAN", "starting_structure": "a calculated one from the Alexandria database"}, "values": {"filled_shells": {"Au 5d": {"electrons_per_atom": 9.8, "centre_eV": -5.16, "lower_mark_eV": -6.6, "upper_mark_eV": -3.9}, "Zn 3d": {"electrons_per_atom": 10.0, "centre_eV": -7.92, "lower_mark_eV": -8.1, "upper_mark_eV": -7.0}, "In 5s": {"electrons_per_atom": 1.4, "centre_eV": -6.33, "lower_mark_eV": -9.5, "upper_mark_eV": -1.2}, "In 5p": {"electrons_per_atom": 2.8, "centre_eV": -4.08, "lower_mark_eV": -8.0, "upper_mark_eV": -0.8}}, "states_at_the_fermi_level_per_eV_per_atom": 0.26, "mean_states_per_eV_per_atom_in_ranges_from_the_fermi_level": {"−1.5 to 0 eV": 0.26, "−0.3 to 0 eV": 0.25, "0 to 0.3 eV": 0.26, "0 to 1.5 eV": 0.26}, "shares_at_the_fermi_level_percent": {"In 5p": 16, "Au 5d": 11, "In 5s": 6, "Zn 3d": 1, "the rest": 67}, "states_at_the_fermi_level_per_eV_per_atom_of_its_element": {"Au 5d": 0.057, "Zn 3d": 0.006, "In 5s": 0.12, "In 5p": 0.33}}, "ground_state": {"method": "r²SCAN", "program": "our DFT code", "energy_above_hull_meV_per_atom": 58, "magnetic_order": "none"}, "notes_on_the_results": {"notes": ["Within 1.5 eV of the Fermi level the density of states, per eV and atom and averaged over about 0.1 eV, is highest (0.32) at the upper end of that range. Within 1.5 eV of the Fermi level it is lowest (0.23) at +0.55 eV.", "The rest of the states lies in shells that aren't named, such as most elements' outer s, or in no orbital, as between the atoms. At the Fermi level it is so large that the named shells are a poor description. Most metals' empty p shells aren't projected on, so their neighbours' counts and shares take in part of that weight."]}, "run_times": {"this_property": ["Our DFT code, r²SCAN single point with density of states (8 atoms, 9×9×9 k-mesh, 17×17×17 k-mesh for the density of states): 27 s on 16 vCPUs (AMD EPYC)."]}}